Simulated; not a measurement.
{"formula": "LaAg3P2S8", "space_group": "C2/c", "property": "point defect", "of": {"defect": "interstitial Ag"}, "method": {"name": "HSE06 supercell at one k-point, with the atoms held where r²SCAN left them after a search in PBEsol, and corrected for its size", "program": "VASP 6.6.1, with our DFT code for the band gap and the permittivities, and pydefect 0.10.1 for the correction"}, "notes": ["Charges from +3 to −1 were calculated, in a supercell of 56 atoms whose images lie 9.5 Å apart. There, at one mean-value k-point, away from Γ, VASP relaxed twelve defect structures with PBEsol, and then, with r²SCAN, the best at each charge that the defect held. A relaxation stops, often at its first step in the second functional, once it is predicted to gain under 4 meV more in the first or 8 meV in the second, and that gain is counted. One that runs out of steps may have up to 50 meV left. The size correction (after Kumagai and Oba) uses a static permittivity of 7.1 to 12.4 by axis.", "Only its likeliest places were calculated, so a lower one may have been missed. Only the nearest neighbours are listed, so longer bonds may be left out.", "The remaining notes are on the crystal's structure and ground state.", "r²SCAN puts Cu's and Ag's filled d levels too high, so such a compound's gap is typically 0.6 to 1.1 eV too narrow, and can close."], "caution": "Some of these results are doubtful; see the notes after them.", "structure": {"cell": {"a": 16.995, "b": 9.477, "c": 9.63, "beta": 123.26}, "sites": [["Ag", "4e", 0, 0.0688, 0.25], ["Ag", "8f", 0.1488, 0.1105, 0.7663], ["La", "4e", 0, 0.4631, 0.25], ["P", "8f", 0.1003, 0.2504, 0.0679], ["S", "8f", 0.0402, 0.3131, 0.5756], ["S", "8f", 0.1256, 0.0516, 0.0173], ["S", "8f", 0.1391, 0.2494, 0.3094], ["S", "8f", 0.172, 0.3988, 0.0269]], "relaxed_in": "r²SCAN", "starting_structure": "a guess, made by putting other elements into another crystal's structure, and relaxing or resizing it with learned potentials"}, "values": {"host_band_gap_eV": 3.04, "stable_charges": [1, -1], "transition_levels": [{"charges": "+1/-1", "above_valence_band_eV": 2.13, "below_conduction_band_eV": 0.9}]}, "ground_state": {"method": "r²SCAN", "program": "our DFT code", "energy_above_hull_meV_per_atom": 12, "magnetic_order": "none"}, "notes_on_the_results": {"notes": ["VASP then ran HSE06 on three of the defect's structures and on the perfect cell, with the atoms held. Those are the states that were stable in r²SCAN or might become so, with any other spin that lay lowest in PBEsol but that neither of the two could hold, and the hybrid hasn't tested any other charge. The valence-band top is the perfect cell's highest level, moved by r²SCAN's step from its k-point to the true top, and the gap of 3.0 eV is HSE06's by our DFT code.", "As the Fermi level rises through the gap, the defect's charge goes from +1 to −1. (+1/−1) lies 2.13 eV above the valence-band top and 0.90 eV below the conduction-band bottom. It takes more than one electron at once (negative U), and there the charge 0 lies 0.20 eV higher.", "Counting from the valence-band top, the study from r²SCAN's energies, in the same gap, has (+1/−1) at 2.03 eV.", "At a charge of +1, it has 3 S at 2.40 to 2.60 Å. At a charge of −1, it has 4 S at 2.43 to 2.81 Å and 1 Ag at 2.86 Å, and 2 S atoms have moved 0.7 to 0.9 Å off their sites.", "At a charge of −1 at least one starting structure didn't settle, or rearranged the whole cell, and is left out. Where Ag has a partly filled d or f shell, its levels are less sure, since its structures and spins come from semilocal functionals, and a hybrid too can misplace such a shell. Much of the conduction-band bottom lies on La, whose 4f levels r²SCAN misplaces, so the defect's levels are less sure than usual.", "HSE06 often makes so wide a gap too narrow, by a few tenths of an eV or, in the widest, by over 2 eV, so levels may lie further from one edge or both than is given, and one just inside the true gap may be missed."], "on_the_method": {"known_error": "This sort of defect wasn't checked systematically, but donors' levels deeper than 0.1 eV were 0.3 eV from measured ones on average, and anion vacancies' 0.5 eV."}}, "run_times": {"this_property": ["Our DFT code, r²SCAN single point (28 atoms, 16 k-points): 10 s on 4 vCPUs (AMD EPYC).", "Our DFT code, HSE06 single point with band energies (28 atoms, 16 k-points, bands at 4 k-points): 3.6 min on 32 vCPUs (Intel Xeon).", "Our DFT code, r²SCAN single point with band energies (28 atoms, 3×3×3 k-mesh, bands at 4 k-points): 15 s on 16 vCPUs (Intel Xeon).", "Our DFT code, r²SCAN DFPT Γ-point phonons, permittivity and Born charges with their ground state (28 atoms, 3×3×3 k-mesh, further k-points of its own for the field's response): 4.0 min on 16 vCPUs (Intel Xeon).", "pydefect, finite-size charge corrections, 13 runs: 2 to 3 s each on 4 vCPUs (AMD EPYC), summing to 33 s.", "Its runs, timed or not, include those on the perfect crystal, and the semilocal search for the defect's structures."]}}